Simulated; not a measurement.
{"formula": "LiNb3O8", "space_group": "P2_1/c", "property": "Seebeck coefficient against doping and temperature", "of": {"carriers": "electrons"}, "method": {"name": "Boltzmann equation at a constant relaxation time, on HSE06's bands with spin–orbit coupling, as our own script fitted them to its levels and r²SCAN's", "program": "The DFT code and BoltzTraP2 26.3.1", "known_error": "In our only tests with gaps over 1 eV in r²SCAN, on three oxides and TiCoSb, whose gaps reach 2.2 eV, it fell short of all 14 measured coefficients, typically by a third. Our checks add no k-points between the lines that a note describes, so a value can occasionally be off by several times what they show, above all where many bands cross near an edge, as in a supercell."}, "notes": ["Each mass is that of one parabolic band with as many electrons and the same conductivity or Seebeck coefficient.", "The values without an axis are for grains of all orientations side by side. In so low a symmetry the axes are the conductivity's principal ones, which are found anew at each doping and temperature.", "While one sign of carrier conducts, the coefficient depends on how the relaxation time changes with energy, and not on its length. The second set of values has scattering in proportion to the density of states, which in doped crystals missed measurements by more, nearly always falling short, and sometimes had the wrong sign.", "Doping only moves the Fermi level in the static crystal's bands, which is crude at 10²¹ per cm³. Phonon drag and polarons are left out, and whether the crystal can be so doped or so heated isn't calculated.", "The remaining notes are on the crystal's structure and ground state.", "In a wide-gap oxide of Ti, V, Nb, Ta, Mo or W, the gap in r²SCAN is typically 0 to 15% below the measured edge of absorption, by our tests."], "caution": "Some of these results are doubtful; see the notes after them.", "structure": {"cell": {"a": 7.492, "b": 5.025, "c": 15.329, "beta": 107.31}, "sites": [["Li", "4e", 0.2393, 0.2425, 0.0793], ["Nb", "4e", 0.0189, 0.7416, 0.1649], ["Nb", "4e", 0.2516, 0.7452, 0.4258], ["Nb", "4e", 0.4912, 0.2333, 0.3314], ["O", "4e", 0.0003, 0.0625, 0.0986], ["O", "4e", 0.0851, 0.584, 0.7837], ["O", "4e", 0.1479, 0.0667, 0.451], ["O", "4e", 0.2364, 0.5973, 0.155], ["O", "4e", 0.279, 0.0813, 0.8451], ["O", "4e", 0.3527, 0.6031, 0.5395], ["O", "4e", 0.4143, 0.0678, 0.2177], ["O", "4e", 0.4613, 0.578, 0.8994]], "relaxed_in": "r²SCAN", "starting_structure": "a measured one from the Crystallography Open Database"}, "values": {"net_doping_per_cm3": [1e+18, 1e+19, 1e+20, 1e+21], "seebeck_coefficient_microvolt_per_K": {"300 K": [-683, -484, -289, -112], "600 K": [-767, -569, -371, -180], "900 K": [-806, -607, -409, -212]}, "seebeck_coefficient_with_scattering_by_density_of_states_microvolt_per_K": {"300 K": [-625, -427, -232, -61], "600 K": [-722, -524, -327, -142], "900 K": [-778, -580, -382, -191]}, "seebeck_coefficient_by_axis_microvolt_per_K": {"best conducting": {"300 K": [-697, -499, -302, -117], "600 K": [-763, -565, -366, -170], "900 K": [-794, -596, -397, -198]}, "second": {"300 K": [-653, -455, -258, -84], "600 K": [-767, -569, -373, -194], "900 K": [-820, -621, -424, null]}, "third": {"300 K": [-681, -483, -289, -130], "600 K": [-788, -590, -393, -205], "900 K": [-830, -632, -434, -238]}}, "conductivity_over_relaxation_time_1e18_per_ohm_m_s": {"300 K": [0.0062, 0.061, 0.59, 4.4], "600 K": [0.0036, 0.036, 0.35, 3.1], "900 K": [0.0026, 0.026, 0.26, 2.4]}, "conductivity_over_relaxation_time_by_axis_1e18_per_ohm_m_s": {"best conducting": {"300 K": [0.011, 0.11, 1.1, 8.9], "600 K": [0.0068, 0.068, 0.67, 5.8], "900 K": [0.0048, 0.048, 0.47, 4.3]}, "second": {"300 K": [0.0052, 0.052, 0.49, 2.8], "600 K": [0.0026, 0.026, 0.26, 2.1], "900 K": [0.002, 0.02, 0.2, null]}, "third": {"300 K": [0.0021, 0.021, 0.2, 1.4], "600 K": [0.0013, 0.013, 0.13, 1.2], "900 K": [0.0011, 0.011, 0.11, 1.0]}}, "fermi_level_above_the_conduction_band_bottom_eV": {"300 K": [-0.15, -0.09, -0.03, 0.05], "600 K": [-0.36, -0.24, -0.12, 0.01], "900 K": [-0.59, -0.42, -0.24, -0.05]}, "conductivity_mass_in_electron_masses": {"300 K": [4.6, 4.6, 4.8, 6.4], "600 K": [7.8, 7.8, 8.0, 9.2], "900 K": [11, 11, 11, 12]}, "seebeck_mass_in_electron_masses": {"300 K": [4.3, 4.3, 4.3, 4.1], "600 K": [4.2, 4.2, 4.2, 4.0], "900 K": [3.7, 3.7, 3.7, 3.6]}, "highest_power_factor_over_relaxation_time_1e10_W_per_m_K2_s": {"300 K": 6.6, "600 K": 9.9, "900 K": 11}, "doping_at_that_power_factor_per_cm3": {"300 K": 4e+20, "600 K": 1e+21, "900 K": 1e+21}, "seebeck_coefficient_at_that_power_factor_microvolt_per_K": {"300 K": -177, "600 K": -183, "900 K": -212}, "gap_of_these_bands_eV": 4.63}, "ground_state": {"method": "r²SCAN", "program": "dft", "energy_above_hull_meV_per_atom": 0, "magnetic_order": "none"}, "notes_on_the_results": {"notes": ["The bands are r²SCAN's, corrected by a fit to HSE06's own levels at 35 k-points. Near the edges the fit misses a point that is left out of it by about 4 meV, on average.", "The bands have a gap of 4.63 eV, against a gap of 3.60 eV in r²SCAN with spin–orbit coupling.", "The sums count the calculated bands' states within 1.2 eV of the band edges, with BoltzTraP2's limit on the Fermi function's argument (fd._FD_XMAX) set to 60. For the second set, our script finds the mean squared velocity at each energy in bins of 0.005 meV, on up to eight randomly shifted k-meshes.", "BoltzTraP2 interpolated the bands from 435 k-points that symmetry leaves distinct, and misses further points near the edges by about 2 meV. The crystal's lattice planes lie up to 14.6 Å apart, so each k-point near a band edge was put on a line of 16 across the zone, at right angles to those planes. As a check, the sums were repeated with lines of half as many, and with a Fourier series that is smoother from one line to the next, each time with other random shifts. That changes the given tables of Seebeck coefficients and conductivities by 5% or less, with a coefficient's size taken as at least 86 μV/K and at most 500. Any that it changes by over 5%, or doesn't give, is null, as is an axis's coefficient wherever its conductivity is. So is any mass or power factor that rests on one, or itself changes by over 10%, or whose best doping isn't settled.", "The highest power factor is sought among the dopings of 10¹⁷ to 10²¹ per cm³ that give the coefficient the carriers' own sign, and leave the Fermi level within 0.5 eV of the gap. At 900 K it is still rising at one of those limits."]}, "run_times": {"this_property": ["r²SCAN+SOC single point with band energies, 4 runs (48 atoms, 18 k-points): from 30 s (bands at 5 k-points) to 84 s (bands at 38 k-points) on 16 vCPUs (AMD EPYC), summing to 4.3 min.", "Gaussian-process model of a hybrid's correction to the bands, 3 runs: 1 to 2 s each on 4 vCPUs (Intel Xeon), summing to 4 s.", "HSE06+SOC single point with band energies, 5 runs (48 atoms, 8 k-points, bands at 6 k-points, light settings): 2.9 to 3.5 min each on 32 vCPUs (AMD EPYC), summing to 16 min.", "r²SCAN+SOC single point with band energies, 10 runs (48 atoms, 18 k-points): from 60 s (bands at 37 k-points) to 5.2 min (bands at 38 k-points) on 16 vCPUs (Intel Xeon), summing to 29 min.", "BoltzTraP2, band interpolation and Boltzmann transport, 3 runs (48 atoms, 45 bands): from 53 s (223 irreducible k-points) to 82 s (435 irreducible k-points) on 4 vCPUs (AMD EPYC), summing to 3.4 min.", "Together these used 18 vCPU-hours."]}}